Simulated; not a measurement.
{"material": "amorphous Hf₅₈La₂₃Si₁₄Al₅ oxide", "nominal_atomic_percent": {"Al": 1.75, "Hf": 20.28, "La": 8.04, "O": 65.03, "Si": 4.9}, "how_its_cells_were_made": "The learned potential PET-MAD-S 1.6 cooled 6 melts of about 102 atoms (starting temperature 4200 to 4500 K) at 91 to 99 K/ps, with its pressure corrected to DFT's, to 45% of their starting temperature, and then to 300 K in a few ps. VASP, in r²SCAN+rVV10 without spin, then relaxed each glass's atoms and volume at 0 K. Springs kept the hot anions from pairing. So fast a quench leaves more disorder than a real glass has, and the composition may really crystallise or unmix.", "cell": "Number 2 of 6. One cell's values scatter about the glass's.", "atoms_in_the_cell": {"Al": 2, "Hf": 20, "La": 8, "O": 65, "Si": 5}, "structure": {"method": "A learned potential's quench, last relaxed in r²SCAN+rVV10 by our DFT code.", "cubic_cell_side_angstrom": 11.199, "positions_angstrom": {"Al": [[1.19, 1.2, 5.4], [7.41, 2.37, 7.74]], "Hf": [[4.49, 4.76, 6.34], [10.4, 8.86, 9.19], [8.9, 10.41, 0.61], [1.11, 0.45, 8.97], [7.99, 5.07, 6.76], [3.66, 8.48, 2.23], [5.95, 6.56, 0.98], [4.83, 3.41, 2.72], [1.65, 6.03, 1.33], [3.71, 6.08, 9.87], [7.2, 4.6, 10.03], [6.43, 1.36, 0.78], [3.29, 0.37, 1.2], [5.26, 8.39, 6.18], [9.59, 6.86, 1.22], [10.4, 2.49, 7.0], [3.19, 10.31, 4.72], [7.25, 7.95, 9.23], [9.71, 2.01, 10.22], [7.36, 2.73, 4.37]], "La": [[1.66, 7.84, 6.92], [4.53, 2.33, 9.1], [4.04, 9.58, 9.57], [10.94, 5.3, 9.52], [7.07, 9.24, 3.36], [7.65, 10.65, 7.1], [10.69, 3.56, 2.95], [0.01, 9.23, 3.21]], "O": [[9.78, 0.67, 6.06], [2.91, 1.32, 4.93], [9.07, 3.88, 10.3], [4.95, 0.31, 11.06], [8.83, 8.83, 8.03], [7.82, 6.11, 8.55], [9.23, 1.79, 3.62], [4.87, 0.02, 5.77], [10.18, 7.44, 10.56], [9.91, 4.48, 7.34], [9.28, 10.24, 4.08], [10.36, 10.99, 9.97], [3.02, 6.58, 3.0], [3.05, 9.63, 0.62], [8.9, 1.71, 8.36], [5.6, 8.35, 1.73], [1.51, 4.76, 3.11], [10.88, 5.22, 0.96], [5.99, 9.1, 8.1], [3.08, 0.49, 8.92], [1.14, 10.7, 4.96], [0.97, 9.71, 8.5], [0.21, 2.66, 5.14], [10.77, 10.84, 1.47], [4.2, 2.26, 1.29], [6.73, 3.91, 8.14], [3.08, 7.57, 8.75], [11.15, 7.23, 8.2], [8.54, 4.36, 3.73], [3.52, 6.93, 0.65], [4.0, 10.7, 2.82], [0.59, 7.62, 1.53], [6.71, 2.68, 2.35], [6.24, 1.15, 8.01], [1.56, 0.71, 11.07], [9.16, 8.76, 1.79], [8.22, 1.02, 11.1], [2.59, 5.88, 5.65], [3.8, 4.28, 4.31], [2.22, 8.88, 3.64], [6.38, 4.29, 5.49], [0.95, 1.25, 7.13], [7.46, 0.7, 4.92], [10.05, 6.43, 3.29], [4.73, 8.65, 4.25], [8.13, 9.22, 10.45], [1.59, 1.09, 2.33], [0.09, 2.51, 9.04], [7.79, 6.23, 0.09], [7.02, 9.04, 5.64], [7.62, 6.69, 2.65], [5.33, 2.17, 4.33], [7.3, 10.93, 1.74], [1.94, 5.36, 10.57], [8.3, 2.93, 6.26], [3.87, 4.72, 8.3], [5.42, 6.49, 6.64], [5.35, 5.12, 10.68], [5.31, 5.17, 2.18], [4.33, 2.67, 6.69], [5.52, 7.58, 10.22], [3.4, 9.23, 6.5], [10.77, 2.19, 0.84], [6.45, 2.77, 10.53], [8.31, 6.43, 5.34]], "Si": [[9.07, 0.52, 4.61], [0.53, 0.91, 1.13], [2.66, 5.44, 4.07], [4.42, 1.54, 5.54], [8.55, 6.0, 3.81]]}}, "density": {"method": "The volume that VASP's r²SCAN+rVV10 gave after the learned potential's quench.", "known_error": "It was 4% from the measured density (root mean square) in 45 oxide glasses and dense films.", "g_per_cm3": 6.99}, "thermal_conductivity": {"method": "Calculated by the harmonic theory of Allen and Feldman, in r²SCAN+rVV10 without spin, by our plane-wave PAW DFT code. That relaxed the cell's atoms again at its volume, to 0.003 eV/Å, and found its force constants by perturbation theory, at 500 eV and Γ. They were interpolated to 4×4×4 wavevectors, with the long-ranged forces of the Born charges. A mode's diffusivity sums its couplings to the others by the heat flux, and we gave that sum's delta function a Gaussian's standard deviation of 1.1 meV, which is four spacings of the lower half of the modes. The modes have Bose–Einstein statistics, and the structure is frozen at every temperature. Anharmonicity, the long free paths of sound waves, any electrons' heat and a film's interfaces are left out.", "known_error": "It usually reads low, and it failed its check on films. For about 55 bulk oxide glasses at room temperature, it gave a median 0.8 of the measured value, and 0.65 to 1.1 for eight in ten. About a quarter of those were measured as diffusivities, which we multiplied by our own heat capacities. For 19 oxide and nitride films the median was 0.8 too, but that range was 0.5 to 1.6, and it predicted the changes between one laboratory's films no better than assuming none. In–Zn and In–Ga–Zn oxides read 0.45 to 0.75, and no oxide of Hf or Zr could be checked. Other temperatures are nearly unchecked, and the cold values can be much lower still, as Si₃N₄'s was at 100 K.", "at_300_k_w_per_m_k": 0.687, "along_x_y_and_z_at_300_k_w_per_m_k": [0.68, 0.687, 0.695], "by_temperature_w_per_m_k": {"100 K": 0.367, "150 K": 0.489, "200 K": 0.579, "250 K": 0.642, "300 K": 0.687, "400 K": 0.744, "500 K": 0.776, "600 K": 0.795}}, "dielectric_response": {"method": "Perturbation theory in r²SCAN+rVV10 by our DFT code, on a shifted 2×2×2 mesh, with the ions' part from the harmonic modes at Γ. One soft mode can dominate that part in a cell.", "known_error": "These weren't themselves checked against measurements. In 356 oxide cells both constants were a median 2% above those of a method in VASP, whose static constant erred by about 25% against measured oxides. That one was 1.6 to 1.8 times too high for five of nine films with much La or Zr, and only 0.4 to 0.6 of the four highest measured constants, those of Nb₂O₅, SrTa₂O₆, LaLuO₃ and a bismuth borate.", "electronic_dielectric_constant": 3.73, "static_dielectric_constant": 18.0, "mean_born_charges_e": {"Al": 2.71, "Hf": 4.67, "La": 4.25, "O": -2.29, "Si": 3.23}}, "run_times": ["r²SCAN+rVV10 relaxation, perturbation theory with a field and Allen–Feldman sums in our DFT code (100 atoms): 795 s on 16 vCPUs (AMD EPYC)."]}